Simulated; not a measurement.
{"formula": "Ge", "space_group": "Fd-3m", "property": "the elastic constants, and the bulk, shear and Young's moduli, in a hybrid", "method": {"name": "small strains in a hybrid, starting from the crystal as relaxed in B3LYP", "program": "dft", "run_in": "B3LYP", "as_run": ["The DFT code strained the relaxed crystal in B3LYP. Its stresses are corrected for a coarse k-mesh by runs of r²SCAN. r²SCAN has next to no gap there, so that correction is rough. With unscreened exchange a metal's shear constants may be further off."], "in_general": "The crystal is strained slightly along each independent direction, in the hybrid that relaxed it and its own magnetic order. Each cell's atoms are relaxed on a coarse k-mesh, and r²SCAN's change of stress on a fine one corrects for that, except in a magnetic or correlated insulator, or where a strain nearly closes r²SCAN's gap. The moduli are Hill's means at 0 K. The DFT code relaxes the crystal and each strained cell's atoms, and gives the stresses. Our own scripts combine them and fit the constants."}, "caution": "Some of these results are doubtful; see the notes after them.", "structure": {"origin_choice": 2, "cell": {"a": 5.768}, "sites": [["Ge", "8a", 0.125, 0.125, 0.125]], "relaxed_in": "B3LYP", "starting_structure": "a measured one from the Crystallography Open Database"}, "values": {"bulk_modulus_in_GPa": 61, "shear_modulus_in_GPa": 53, "Young's_modulus_in_GPa": 123}, "notes_on_the_results": {"notes": ["The DFT code strained the relaxed crystal in B3LYP. Its stresses are corrected for a coarse k-mesh by runs of r²SCAN. r²SCAN has next to no gap there, so that correction is rough. With unscreened exchange a metal's shear constants may be further off.", "Elastic constants in GPa (atoms relaxed under strains of about 2%): C₁₁ = 114, C₁₂ = 34.6, C₄₄ = 63.4.", "A polycrystal, by Hill's mean: bulk modulus 61.2 GPa, shear modulus 52.6 GPa, Young's modulus 123 GPa, Poisson's ratio 0.17.", "With 1,331 k-points on the coarse mesh in place of 1,024, the bulk and shear moduli are 61.4 and 53.2 GPa, and single strains' stiffnesses move by up to 2%.", "Held at the hybrid's lattice and not its own, and with its atoms relaxed, r²SCAN gives a bulk modulus of 55.8 GPa and a shear modulus of 51.0 GPa."], "on_the_method": {"caveats": ["With 1,331 k-points on the coarse mesh in place of 1,024, the bulk and shear moduli are 61.4 and 53.2 GPa, and single strains' stiffnesses move by up to 2%."]}}, "run_times": {"this_calculation": ["r²SCAN relaxation in a fixed cell for the elastic constants (2 atoms, 20×20×20 k-mesh, 1 step): 13 s on 4 vCPUs (AMD EPYC).", "r²SCAN relaxation in a fixed cell for the elastic constants, 2 runs (2 atoms, 20×20×20 k-mesh, 3 steps): 11 to 12 s each on 16 vCPUs (AMD EPYC).", "B3LYP relaxation in a fixed cell for the elastic constants, 2 runs (2 atoms, 1,024 k-points): 1.8 min (2 steps) and 3.6 min (4 steps) on 16 vCPUs (AMD EPYC).", "r²SCAN single point for the elastic constants, 6 runs (2 atoms): from 5 s (1,024 k-points) to 22 s (20×20×20 k-mesh) on 4 vCPUs (Intel Xeon), summing to 64 s.", "B3LYP single point for the elastic constants, 2 runs (2 atoms, 11×11×11 k-mesh): 54 to 59 s each on 16 vCPUs (Intel Xeon).", "Together these used 2.1 vCPU-hours."]}}